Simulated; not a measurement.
{"conductor": "OsAl (CsCl type)", "space_group": "Pm-3m (221)", "shape": "a free-standing (111) film with both faces ending in Al", "atoms_in_the_bare_cut's_repeat": "Al5Os4", "nominal_thickness_nm_at_r²SCAN's_lattice": 0.78, "series": ["The (111) films of OsAl (CsCl type) with both faces ending in Al", "Conductors' bare films of about 0.7 nm in thickness"], "about": "The ballistic conductance counts the channels that are open along the current, with the atoms at rest. It's the most that this perfect periodic structure could pass, with ideal contacts, and isn't a resistivity: a real line conducts far less once it's longer than a mean free path, and roughness can scatter its surface's states most.", "method": "Plane-wave PAW DFT in VASP, in r²SCAN, PBEsol, RPBE and PBEsol+SOC, at 450 eV, with the datasets Al and Os, about 15 Å of vacuum and no dipole correction. The structure is r²SCAN's, and in PBEsol and RPBE it's scaled evenly to that method's own bulk volume, without being relaxed again. PBEsol+SOC adds spin–orbit coupling to PBEsol's converged potential, without further self-consistency. The self-consistent run, which gives the work function, has a Gaussian smearing of 0.06 eV, and k-points that span 60 Å or more. In its fixed potential we took the bands and their slopes at 346 k-points in r²SCAN, on a mesh that is 2 times as fine near the Fermi level. Our own script then continued each level linearly across its cell of that mesh, found the chemical potential at 300 K, and averaged the number of open channels over the electrons' energies. The bulk's values are calculated likewise, along the same direction. The nominal thickness is that of a layer that holds the conductor's atoms at the bulk's mean volume for an atom. The excess energy is at 0 K, over as much of the bulk crystal as its atoms make, with the rest as Al metal. That is a lower bound, as the conductor may form a richer compound before it can stand beside that element. 1 fΩ m² is 10⁻¹⁵ Ω m², and one quantum is 77.5 µS.", "structure_found_by": "It's a flat cut through the crystal. It keeps r²SCAN's bulk lattice along its plane, in the shortest repeat. PBEsol relaxed all its atoms, both as cut and from a shaken start with no symmetry. The shaken one ended no lower, to within 5 meV, so r²SCAN then relaxed the other. Longer repeats and other packings weren't searched, so it needn't be the lowest form, and a real film might reconstruct or break up. r²SCAN's relaxation has 0.1 eV of smearing, and k-points that span 40 Å or more. With those it also tried a start with parallel moments and one with mixed signs. No moment of 0.1 μB stayed that lowers the cell by 3 meV, so the final runs start with no spin.", "tests": "Our sums gave free electrons' exact conductance within 1% in one, two and three dimensions, but they can miscount at a node or a small gap, usually upwards, unless the mesh there is very fine. Several metals' bulk conductances are within about 1% of those that a second code, our DFT code, gave by another method, and CoSi's and CuAl2's within 3%. A finer mesh moved most tested bulks' by at most about 1%. In seven films, of Cu, Ru, Mo, NiAl, MoP, CoSi and NbAs, a cutoff of 600 eV, 5 Å more vacuum, denser k-points or a finer mesh for the bands moved r²SCAN's conductance by at most 1.1%, its excess energy by 0.4% and its work function by 0.03 eV (0.7%). ", "lab_check": "The conductance hasn't been checked against measurements. The work functions missed our check, on 24 clean faces of ten elements, in films of 1.5 nm or more, against Derry, Kern and Worth's recommended values (as arXiv:1902.07811 quotes them). On average r²SCAN's were 0.28 eV (5.9%) off, PBEsol's 0.20 eV (4.2%) and RPBE's 0.41 eV (8.7%), mostly too low, where our mark was 5%. Their changes between faces were 38 to 43% off, against a mark of 35%, though about 89% had the right sign.", "results": {"r²SCAN": {"ballistic_conductance_along": {"[10-1]": {"in_quanta_of_2e2_over_h_per_nm_of_width": 7.72, "per_area_of_the_cross_section_per_fOhm_m2": 0.768, "the_bulk's_per_fOhm_m2": 1.36, "over_the_bulk's": 0.565, "quanta_with_the_chemical_potential_shifted_by_eV": {"-0.2": 8.22, "-0.1": 6.46, "+0.1": 7.77, "+0.2": 7.42}, "conductivity_over_the_bulk's_if_all_states_had_one_lifetime": 0.266}, "[1-21]": {"in_quanta_of_2e2_over_h_per_nm_of_width": 7.78, "per_area_of_the_cross_section_per_fOhm_m2": 0.774, "the_bulk's_per_fOhm_m2": 1.36, "over_the_bulk's": 0.567, "quanta_with_the_chemical_potential_shifted_by_eV": {"-0.2": 8.19, "-0.1": 6.54, "+0.1": 7.74, "+0.2": 7.36}, "conductivity_over_the_bulk's_if_all_states_had_one_lifetime": 0.266}}, "density_of_states_at_the_chemical_potential_per_eV_and_atom_of_the_conductor": 0.873, "the_bulk's_density_of_states": 0.623, "work_function_eV": 4.76, "excess_energy_eV_per_atom": 0.48, "excess_energy_per_nominal_surface_J_m2": 2.22}, "PBEsol": {"lengths_scaled_by": 0.9991, "ballistic_conductance_along": {"[10-1]": {"in_quanta_of_2e2_over_h_per_nm_of_width": 8.0, "per_area_of_the_cross_section_per_fOhm_m2": 0.797, "the_bulk's_per_fOhm_m2": 1.37, "over_the_bulk's": 0.581, "quanta_with_the_chemical_potential_shifted_by_eV": {"-0.2": 8.59, "-0.1": 7.02, "+0.1": 8.21, "+0.2": 7.6}, "conductivity_over_the_bulk's_if_all_states_had_one_lifetime": 0.265}, "[1-21]": {"in_quanta_of_2e2_over_h_per_nm_of_width": 8.06, "per_area_of_the_cross_section_per_fOhm_m2": 0.803, "the_bulk's_per_fOhm_m2": 1.38, "over_the_bulk's": 0.582, "quanta_with_the_chemical_potential_shifted_by_eV": {"-0.2": 8.5, "-0.1": 7.11, "+0.1": 8.21, "+0.2": 7.62}, "conductivity_over_the_bulk's_if_all_states_had_one_lifetime": 0.265}}, "density_of_states_at_the_chemical_potential_per_eV_and_atom_of_the_conductor": 0.956, "the_bulk's_density_of_states": 0.643, "work_function_eV": 4.78, "excess_energy_eV_per_atom": 0.492, "excess_energy_per_nominal_surface_J_m2": 2.28}, "RPBE": {"lengths_scaled_by": 1.0117, "ballistic_conductance_along": {"[10-1]": {"in_quanta_of_2e2_over_h_per_nm_of_width": 7.63, "per_area_of_the_cross_section_per_fOhm_m2": 0.75, "the_bulk's_per_fOhm_m2": 1.33, "over_the_bulk's": 0.563, "quanta_with_the_chemical_potential_shifted_by_eV": {"-0.2": 8.53, "-0.1": 6.79, "+0.1": 7.74, "+0.2": 7.25}, "conductivity_over_the_bulk's_if_all_states_had_one_lifetime": 0.26}, "[1-21]": {"in_quanta_of_2e2_over_h_per_nm_of_width": 7.69, "per_area_of_the_cross_section_per_fOhm_m2": 0.757, "the_bulk's_per_fOhm_m2": 1.34, "over_the_bulk's": 0.564, "quanta_with_the_chemical_potential_shifted_by_eV": {"-0.2": 8.44, "-0.1": 6.87, "+0.1": 7.75, "+0.2": 7.26}, "conductivity_over_the_bulk's_if_all_states_had_one_lifetime": 0.26}}, "density_of_states_at_the_chemical_potential_per_eV_and_atom_of_the_conductor": 0.98, "the_bulk's_density_of_states": 0.683, "work_function_eV": 4.61, "excess_energy_eV_per_atom": 0.416, "excess_energy_per_nominal_surface_J_m2": 1.88}, "PBEsol+SOC": {"lengths_scaled_by": 0.9991, "ballistic_conductance_along": {"[10-1]": {"in_quanta_of_2e2_over_h_per_nm_of_width": 7.46, "per_area_of_the_cross_section_per_fOhm_m2": 0.743, "the_bulk's_per_fOhm_m2": 1.25, "over_the_bulk's": 0.594, "quanta_with_the_chemical_potential_shifted_by_eV": {"-0.2": 7.09, "-0.1": 7.09, "+0.1": 7.0, "+0.2": 5.63}, "conductivity_over_the_bulk's_if_all_states_had_one_lifetime": 0.293}, "[1-21]": {"in_quanta_of_2e2_over_h_per_nm_of_width": 7.47, "per_area_of_the_cross_section_per_fOhm_m2": 0.744, "the_bulk's_per_fOhm_m2": 1.25, "over_the_bulk's": 0.596, "quanta_with_the_chemical_potential_shifted_by_eV": {"-0.2": 7.13, "-0.1": 7.16, "+0.1": 6.93, "+0.2": 5.58}, "conductivity_over_the_bulk's_if_all_states_had_one_lifetime": 0.293}}, "density_of_states_at_the_chemical_potential_per_eV_and_atom_of_the_conductor": 0.805, "the_bulk's_density_of_states": 0.63}}, "agreement_on_the_conductance_per_area": {"[10-1]": {"range_across_methods_as_percent_of_their_mean": 7, "it_is": "below the bulk's in every method"}, "[1-21]": {"range_across_methods_as_percent_of_their_mean": 8, "it_is": "below the bulk's in every method"}}, "inside_the_film": {"about": "In r²SCAN. The shares of the conductance along [10-1] weigh each state by its projections on the atoms' spheres, which favour d orbitals.", "layers": 9, "spacings_of_the_top_layers_in_the_bulk_and_here_A": [[0.865, 0.715], [0.865, 0.786], [0.865, 1.053]], "percent_of_the_conductance_by_layer_from_the_top": [["Al", 2.6], ["Os", 25.6], ["Al", 1.1], ["Os", 20.4], ["Al", 0.5], ["Os", 20.4], ["Al", 1.1], ["Os", 25.6], ["Al", 2.6]]}, "structure_in_r²SCAN": {"repeat_A": [[4.2392, 0.0, 0.0], [2.1196, 3.6713, 0.0]], "currents'_directions": {"[10-1]": [1.0, 0.0, 0.0], "[1-21]": [0.0, -1.0, 0.0]}, "atoms_A": [["Al", 2.12, 1.224, 7.643], ["Os", 4.239, 2.448, 8.358], ["Al", 0.0, 0.0, 9.144], ["Os", 2.12, 1.224, 10.197], ["Al", 4.239, 2.448, 10.95], ["Os", 0.0, 0.0, 11.703], ["Al", 2.12, 1.224, 12.756], ["Os", 4.239, 2.448, 13.542], ["Al", 0.0, 0.0, 14.257]]}, "run_times": ["r²SCAN relaxation of a bulk crystal, in VASP, 3 runs (1 to 2 atoms): 12 to 28 s each on 16 vCPUs (AMD EPYC).", "r²SCAN bands of a bulk crystal, in VASP (2 atoms): 427 s on 16 vCPUs (AMD EPYC).", "PBEsol relaxation of a bulk crystal, in VASP, 4 runs (1 to 2 atoms): 6 to 10 s each on 16 vCPUs (AMD EPYC, Intel Xeon).", "PBEsol bands of a bulk crystal, in VASP (2 atoms): 176 s on 16 vCPUs (AMD EPYC).", "RPBE relaxation of a bulk crystal, in VASP, 4 runs (1 to 2 atoms): 6 to 12 s each on 16 vCPUs (AMD EPYC).", "RPBE bands of a bulk crystal, in VASP (2 atoms): 134 s on 16 vCPUs (Intel Xeon).", "PBEsol bands with spin–orbit coupling of a bulk crystal, in VASP (2 atoms): 697 s on 16 vCPUs (AMD EPYC).", "PBEsol relaxation of a film, in VASP, 2 runs (9 atoms): 76 to 273 s each on 16 vCPUs (AMD EPYC).", "r²SCAN relaxation of a film, in VASP (9 atoms): 229 s on 16 vCPUs (Intel Xeon).", "r²SCAN single point of a film, in VASP, 2 runs (9 atoms): 228 to 601 s each on 16 vCPUs (AMD EPYC).", "r²SCAN bands of a film, in VASP (9 atoms): 1,431 s on 16 vCPUs (AMD EPYC).", "r²SCAN single point of a bulk crystal, in VASP, 2 runs (1 to 2 atoms): 20 to 96 s each on 16 vCPUs (AMD EPYC).", "PBEsol bands of a film, in VASP (9 atoms): 506 s on 16 vCPUs (Intel Xeon).", "PBEsol single point of a bulk crystal, in VASP, 2 runs (1 to 2 atoms): 5 to 34 s each on 16 vCPUs (AMD EPYC).", "RPBE bands of a film, in VASP (9 atoms): 499 s on 16 vCPUs (AMD EPYC).", "RPBE single point of a bulk crystal, in VASP, 2 runs (1 to 2 atoms): 37 to 38 s each on 16 vCPUs (AMD EPYC).", "PBEsol bands with spin–orbit coupling of a film, in VASP (9 atoms): 3,005 s on 16 vCPUs (AMD EPYC)."]}